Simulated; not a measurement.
{"formula": "Cs3Ru2OCl10", "space_group": "I4/mmm", "property": "Mössbauer parameters", "of": {"nucleus": "99Ru"}, "method": {"name": "r²SCAN+rVV10", "program": "dft", "known_error": "In our tests its isomer shifts missed 11 measured ones by 0.06 mm/s on average, of a range of 1.9."}, "notes": ["The parameters are for atoms at rest. Velocities are for the γ ray of 89.4 keV. The coupling is eQVzz, for the excited level's tabulated quadrupole moment Q of +231 mb (Stone, IAEA, INDC(NDS)-0833, 2021).", "The hyperfine field rests on the calculated magnetic order, leaves out its orbital and dipolar parts, which can be as large, and isn't given as a value. In our tests on two oxides, with parallel spins, it was 0.9 and 2.9 times the measured one.", "The isomer shift is against Ru metal, from the density at the nucleus by a straight line that is fitted to the measured shifts of 11 sites. Four of those are complex ions, which we calculated in salts of our own choice. We haven't compared this nucleus's calculated couplings with measured ones.", "The gradients are those of the magnetic state, whose order, uneven filling of the orbitals or slight distortion can give a site a gradient or an asymmetry that the structure's symmetry forbids.", "The gradient at Ru depends on how its open d shell is filled, which spin–orbit coupling, left out here, can change. In our tests on four salts of Fe with nearly degenerate d orbitals, the splittings were mostly 1.6 to 3 times too large.", "The remaining notes are on the crystal's structure and ground state.", "Without a U, r²SCAN+rVV10 can turn an insulating oxide or halide with moments into a metal.", "r²SCAN+rVV10 can give a metal moments that are too large, or that the real one lacks, and can choose the wrong order."], "caution": "The crystal's structure or ground state is in some doubt; see the notes after the results.", "values": {"sites": {"Ru": {"isomer_shift_mm_per_s": -0.22, "quadrupole_coupling_mm_per_s": 0.24, "Vzz_1e21_V_per_m2": 3.09, "asymmetry": 0, "Vzz_axis": "along c (towards a neighbouring O)", "contact_hyperfine_field_T": null}}}, "structure": {"cell": {"a": 7.335, "c": 17.205}, "sites": [["Cs", "2a", 0, 0, 0], ["Cs", "4d", 0, 0.5, 0.25], ["Ru", "4e", 0, 0, 0.3948], ["O", "2b", 0, 0, 0.5], ["Cl", "4e", 0, 0, 0.2581], ["Cl", "16m", 0.2256, 0.2256, 0.3893]], "relaxed_in": "r²SCAN+rVV10", "starting_structure": "a calculated one, made by putting other elements into a structure from the Materials Project or the Crystallography Open Database and relaxing it with the learned potential PET-OMat"}, "ground_state": {"method": "r²SCAN+rVV10", "program": "dft", "energy_above_hull_meV_per_atom": 17, "magnetic_order": "antiferromagnetic"}, "notes_on_the_results": {"notes": ["At Ru the calculation gives a contact hyperfine field of size 29.7 T.", "By Löwdin's projections, Ru's d orbitals hold 6.40 electrons, and dxy + dx²−y² − (dxz + dyz)/2 − dz² is +0.40, with z along the axis of Vzz. These counts move charge from anions to cations, so they compare only between sites with like neighbours, and to about 0.03 electron. A positive imbalance makes Vzz more positive, but uneven p orbitals, which aren't counted, often outweigh it.", "The remaining notes are on the crystal's structure and ground state.", "The Ru ions lie on a symmetry axis and, by a rough count from the net moment, may have their d level partly filled. Uniform strains that split it led to no clearly lower state, but no run started from a Jahn–Teller distortion that alternates from ion to ion. So r²SCAN+rVV10 could have missed a gap that needs such a distortion, or an order of the orbitals or charges.", "The ground state's Fermi level lies about 0.2 eV above a gap of about 0.7 eV, with 1 electron between them for every 16 atoms, and about 0.1 eV below a gap of about 0.6 eV, with 1 hole between them for every 16 atoms.", "The ground state leaves out spin–orbit coupling, which is strong on Ru, and can change or remove the moments, and with them the order and any gap."]}, "run_times": {"this_property": ["r²SCAN+rVV10 single point with electric field gradients, 2 runs (16 atoms, spin-polarised): 92 s (200 k-points) and 1.8 min (400 k-points) on 16 vCPUs (Intel Xeon).", "r²SCAN+rVV10 single point (16 atoms, 200 k-points, spin-polarised): 56 s on 16 vCPUs (AMD EPYC).", "Together these used 69 vCPU-minutes."]}}